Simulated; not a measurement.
{"formula": "ZrOS", "space_group": "P2_13", "property": "vacancy", "of": {"defect": "Zr vacancy", "charge": 0}, "method": {"name": "r²SCAN supercell, relaxed in a fixed cell", "program": "our DFT code", "known_error": "In 25 pure metals the vacancy's energy was 0.3 eV from the measured one on average and up to 1.1 eV off, and five vacancies other than O's in compounds with a gap were 0.2 to 1.1 eV too low; no alloy or metallic compound was checked, and of magnetic compounds only two oxides, whose O vacancies were 0.3 and 0.9 eV too high."}, "notes": ["It is in a supercell of 96 atoms that repeats every 11.4 Å.", "In the compound the chemical potential of Zr is at most its element's, and wherever it is lower, the vacancy costs less by as much.", "Only the neutral defect was calculated, though in a crystal with a gap a charged one may cost less.", "The remaining notes are on the crystal's structure and ground state.", "The gap in r²SCAN is typically 20 to 30% too narrow, by our tests."], "caution": "Some of these results are doubtful; see the notes after them.", "structure": {"cell": {"a": 5.723}, "sites": [["Zr", "4a", 0.3213, 0.3213, 0.3213], ["O", "4a", 0.905, 0.905, 0.905], ["S", "4a", 0.5821, 0.5821, 0.5821]], "relaxed_in": "r²SCAN", "starting_structure": "a measured one from the Crystallography Open Database"}, "values": {"formation_energy_with_its_atom_put_in_its_element_eV": 11.39, "element_as": "ω-Zr (space group P6/mmm, lower in r²SCAN than its usual form)", "change_of_net_moment_muB": 0.0, "is_lower_by_another_search": true}, "ground_state": {"method": "r²SCAN", "program": "our DFT code", "energy_above_hull_meV_per_atom": 0, "magnetic_order": "none"}, "notes_on_the_results": {"notes": ["With no atom moved, it would take 14.43 eV in a run without spin, and perhaps far less with spin.", "Relaxing moves the nearest atoms: 3 O by between 0.18 Å inwards and 0.28 Å outwards. The distances that shorten by 0.4 Å or more, to under 3.6 Å, are 2 O–S from 2.97 to 1.67 Å, 1 S–S from 4.85 to 3.23 Å, 2 S–S from 4.85 to 3.40 Å and 1 O–O from 3.54 to 2.84 Å. One further S atom moves by 1.8 Å.", "The crystal's gap in r²SCAN is 2.85 eV, and the vacancy leaves no level deep in it, and no free electrons or holes. Its empty levels lie down to about 0.1 eV under the conduction band, and its filled levels lie up to about 0.2 eV above the valence band.", "A learned potential (PET-OMat) gave DFT its first guess. It also pushed the atoms around this vacancy to look for other minima, and the lowest that it reached in that way led DFT to a higher form. Five further starting structures for DFT had a new bond or two between the vacancy's anions, or one anion moved into the empty site. One of the second kind gave the lowest form. Also relaxed: the same site from a pushed guess, 1.12 eV higher (its largest move is O's 1.09 Å and its shortest new contact is O–S at 1.62 Å); the same site from its first guess, 1.51 eV higher (its largest move is O's 0.13 Å); the same site from a starting structure with bonded anions, 2.60 eV higher (its largest move is O's 2.29 Å and its shortest new contact is O–O at 1.48 Å); the same site from a starting structure with bonded anions, 5.18 eV higher.", "Our separate study of its charges, by VASP in the same functional, gave the neutral vacancy 10.46 eV against its element. So a lower form may have been missed here, though that study's supercell and single k-point may account for a few tenths of an eV.", "The remaining notes are on the crystal's structure and ground state.", "An estimate puts this formula's other structure higher. It rests on a stored DFT result in our DFT code's r²SCAN+rVV10, shifted by a fit to the scale of our DFT code's r²SCAN. Only the shift depends on a structure that a learned potential relaxed."]}, "run_times": {"this_property": ["The learned potential PET-OMat, relaxations of a supercell with a vacancy (95 atoms, 1 defect position): 92 s on 16 vCPUs (AMD EPYC).", "Our DFT code, r²SCAN relaxation in a fixed cell, 12 runs (4 k-points): from 28 s (95 atoms, 6 steps) to 83 s (95 atoms, spin-polarised, 7 steps) on 16 vCPUs (AMD EPYC), summing to 11 min.", "Our DFT code, r²SCAN single point, 23 runs (95 atoms): from 16 s (4 k-points) to 83 s (3×3×3 k-mesh) on 16 vCPUs, summing to 17 min.", "Our DFT code, r²SCAN single point, 2 runs (12 atoms): 5 s (32 k-points) and 9 s (6×6×6 k-mesh) on 4 vCPUs (AMD EPYC).", "Together these used 8.1 vCPU-hours.", "Its runs, timed or not, include those on the perfect crystal, but not any shared ones behind its element's energy."]}}